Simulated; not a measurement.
{"formula": "LiSrN", "space_group": "Pnma", "property": "relaxed structure and formation energy", "method": {"name": "r²SCAN", "program": "dft", "known_error": "On compounds other than oxides and halides in our tests, it missed measured formation enthalpies by 0.06 eV per atom and volumes by 1.6% on average. Its competing phases and elements may have used any of our builds. Put on one zero, their energies agreed within 0.13 meV per atom in nine of ten, but about one magnetic run in fifty ended in another state."}, "notes": ["A learned potential took the relaxation's first steps, and DFT finished it. No distortion of lower symmetry was looked for, except any that an order of spins or orbitals brings, so the crystal may be unstable against one.", "The hull is built from a list of measured and predicted phases of these elements, in the same method. Most of those were relaxed by a learned potential and then loosely by DFT, which in a few left the potential's cell as it was.", "The formation energy is relative to bcc Li, fcc Sr (ferromagnetic in r²SCAN, unlike the real metal; the moments lower that metal by about 8 meV per Sr atom) and N₂ molecules.", "The gap in r²SCAN is typically 20 to 30% too narrow, by our tests."], "values": {"formation_energy_eV_per_atom": -0.606, "energy_above_hull_meV_per_atom": 0, "cohesive_energy_eV_per_atom": 3.33, "band_gap_eV": 1.15, "gap_is_direct": false, "least_direct_gap_eV": 1.17, "density_g_per_cm3": 3.64, "volume_Å3_per_atom": 16.53, "magnetic_order": "none", "dimensions_of_bonding": 3, "is_polar": false, "nearest_neighbours_Å": {"Li–N": 2.07, "Sr–N": 2.63}, "neighbours": {"Li": "3 N (1 at 2.07 and 2 at 2.12 Å) [LiN₃ trigonal plane]", "Sr": "4 N (3 at 2.63 and 1 at 2.65 Å) [SrN₄, with angles of 91, 98, 120 and 122°]", "N": "3 Li (1 at 2.07 and 2 at 2.12 Å) and 4 Sr (3 at 2.63 and 1 at 2.65 Å) [distorted NLi₃Sr₄ pentagonal bipyramid]"}, "shortest_distances_of_other_pairs_Å": {"Li–Li": 2.18, "Li–Sr": 2.81, "Sr–Sr": 3.46}, "lowest_mixture_of_other_formulas": [{"formula": "Li4SrN2", "space_group": "I4_1/amd", "share_of_atoms": 0.583, "formation_energy_eV_per_atom": -0.531, "structure_is_from": "the Materials Project"}, {"formula": "Sr2N", "space_group": "R-3m", "share_of_atoms": 0.25, "formation_energy_eV_per_atom": -0.683, "structure_is_from": "the Materials Project"}, {"formula": "SrN", "space_group": "C2/m", "share_of_atoms": 0.167, "formation_energy_eV_per_atom": -0.679, "structure_is_from": "the Materials Project"}], "energy_above_that_mixture_meV_per_atom": -12}, "structure": {"cell": {"a": 9.124, "b": 3.762, "c": 5.779}, "sites": [["Li", "4c", 0.0367, 0.25, 0.076], ["Sr", "4c", 0.1587, 0.25, 0.5218], ["N", "4c", 0.4155, 0.25, 0.7271]], "relaxed_in": "r²SCAN", "before_relaxation": {"source": "a calculated one from the Alexandria database", "space_group": "Pnma", "cell": {"a": 9.179, "b": 3.795, "c": 5.819}, "sites": [["Li", "4c", 0.0375, 0.25, 0.0768], ["Sr", "4c", 0.1589, 0.25, 0.5237], ["N", "4c", 0.4149, 0.25, 0.7285]]}}, "notes_on_the_results": {"notes": ["Through its 3 N, Li shares edges with 2 Li and 1 Sr, and corners with 2 Li (Li–N–Li 125°) and 10 Sr. Through its 4 N, Sr shares edges with 1 Li and 2 Sr, and corners with 10 Li and 8 Sr (Sr–N–Sr 91 to 174°).", "Another structure of this formula, one from the Materials Project in space group P4_2/mmc, lies 3 meV per atom below the crystal, which counts as a tie, and its volume is about 9% larger.", "The relaxed crystal is itself among the listed phases, one built by analogy with a form of LiCaN.", "No moments survive from a start with parallel spins.", "The band gap is indirect, from a point near k = (0, 0.22, 0) to Γ. The least direct gap lies at Γ. Here k is in the reciprocal axes of the conventional cell."]}, "run_times": {"relaxation_and_ground_state": ["The learned potential PET-MAD, first guess at the structure, which DFT may not use (12 atoms): 12 s on 4 vCPUs (AMD EPYC).", "r²SCAN single point, 2 runs (12 atoms): 12 s (48 k-points, spin-polarised) and 14 s (210 k-points) on 4 vCPUs (Intel Xeon).", "r²SCAN relaxation (12 atoms, 48 k-points, 5 steps): 11 s on 4 vCPUs (Intel Xeon).", "r²SCAN single point with band energies, 2 runs (12 atoms, 48 k-points): 12 s (bands at 11 k-points) and 13 s (bands at 85 k-points) on 4 vCPUs (Intel Xeon).", "Together these used 4.9 vCPU-minutes."]}}